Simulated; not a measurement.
{"formula": "LaCoSn3", "space_group": "I4mm", "property": "plasma frequency and Fermi velocity", "method": {"name": "r²SCAN", "program": "The DFT code and BoltzTraP2 26.3.1", "known_error": "In our tests on 28 metals, its plasma frequencies missed the measured ones by 13% in the median and were mostly too high, most of all in the magnets Fe and FeSn, at 1.7 and 2.6 times the measured."}, "notes": ["BoltzTraP2 interpolated the bands from 161 irreducible k-points. The sums over the Fermi surface are at 300 K, without spin–orbit coupling. The plasma frequency is Drude's, unscreened. All electrons are taken to have one mean free path λ, which isn't calculated. Correlations that make electrons heavier are left out.", "The remaining notes are on the crystal's structure and ground state.", "r²SCAN puts the magnetic metals Cr, Fe and Co too low in energy beside many of their compounds, so one that has been made can seem unstable, most of all where that element is among its competing phases. r²SCAN puts grey tin, the reference for Sn, about 0.1 eV per atom too far below white tin, the metal (against the real difference in Mehl et al., arXiv:2010.07168). So a metal's formation energy can be about 0.1 eV too high for each Sn atom, as our fit to measured intermetallics also finds, with a wide scatter. That changes its energy above the hull only where elemental Sn is a competing phase."], "structure": {"cell": {"a": 4.705, "c": 10.726}, "sites": [["La", "2a", 0, 0, 0], ["Co", "2a", 0, 0, 0.3207], ["Sn", "2a", 0, 0, 0.5476], ["Sn", "4b", 0, 0.5, 0.2394]], "relaxed_in": "r²SCAN", "starting_structure": "a calculated one from the Alexandria database"}, "values": {"plasma_frequency_eV": 3.01, "rms_fermi_velocity_1e5_m_per_s": 4.55, "resistivity_times_mean_free_path_1e-16_ohm_m2": 26.3, "lowest_plasma_frequency_eV": 2.94, "highest_plasma_frequency_eV": 3.05, "resistivity_times_mean_free_path_along_best_axis_1e-16_ohm_m2": 24.0, "resistivity_times_mean_free_path_along_worst_axis_1e-16_ohm_m2": 27.7}, "ground_state": {"method": "r²SCAN", "program": "dft", "energy_above_hull_meV_per_atom": 16, "magnetic_order": "none"}, "notes_on_the_results": {"notes": ["The plasma frequency is 3.05 eV in the ab plane and 2.94 along c, with a root mean square of 3.01. On their own k-mesh, these sums have 0.40 states per eV and atom at the Fermi level.", "The resistivity times λ is 27.7 × 10⁻¹⁶ Ω m² in the ab plane and 24.0 along c, with a harmonic mean of 26.3."]}, "run_times": {"this_property": ["r²SCAN single point with band energies, 3 runs (5 atoms, 400 k-points): from 13 s (bands at 66 k-points) to 38 s (bands at 320 k-points) on 4 vCPUs (AMD EPYC), summing to 76 s.", "BoltzTraP2, band interpolation and Boltzmann transport, 2 runs (5 atoms, 4 bands): 5 s (66 irreducible k-points) and 6 s (161 irreducible k-points) on 4 vCPUs (AMD EPYC).", "Together these used 5.8 vCPU-minutes."]}}